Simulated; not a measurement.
{"fragment": "Mo((CH3)3CNH)((CH3)3CN)(NH2)", "formula": "MoC8H21N3", "face": "β-Mo₂N(001)", "about": "Part of a network of reactions for the thermal atomic layer deposition of Mo2N on itself. The slab was cut from the crystal at rev-vdW-DF2's lattice (a = 4.244, c = 7.987 Å), and is 10.3 Å thick, with its lowest 67% of atoms held and Mo and N outermost. In rev-vdW-DF2 it had the lowest surface energy of 12 endings with the film's own formula, of 8 low-index faces that aren't polar, each in its smallest cell. In rev-vdW-DF2's tests of this slab with Cl, CO and an adatom, a finer k-mesh than the energies' moved an energy of adsorption by up to 0.03 eV (1.3%), a wider cell (where the site was the same) by 0.01 eV (0.4%), and more held layers by 0.01 eV (0.6%), where the percentages are of those energies' mean size. In rev-vdW-DF2 3.5% of the bulk crystal's phonon modes are imaginary, down to 125i cm⁻¹, so it may distort, though this slab didn't. By that functional's static energies this ending would take up more N wherever the film is stable, so a lone fragment here binds to a face that would probably be partly covered. Vibrations are taken on a rigid slab, so by the reduced mass the stretch of a bond to one of its N, other than H's, can be a quarter or more too low. The film is taken to be this form of the crystal, though it may grow in another, or be amorphous.", "method": "Plane-wave PAW DFT. rev-vdW-DF2 made the structures and vibrations, from starts that learned potentials proposed, and r²SCAN+rVV10, optB88-vdW and RPBE are single points on those structures. optB88-vdW is close kin to rev-vdW-DF2, so their agreement shows little, and RPBE has no dispersion, so it binds large fragments too weakly. A star marks what is adsorbed. Each fragment is alone in its cell on a clean face, where a film that grows is crowded and rough. Energies are electronic, with no zero-point energy unless they say so. The slab is Mo108N54, with its lowest 108 atoms held, in a cell of 1.62 nm² by 27.5 Å, with a dipole correction. Its k-mesh is 2×2 shifted for structures and 2×2 shifted for energies, which are extrapolated from a Gaussian smearing of 0.2 eV. Each energy had a search for lower electronic states. rev-vdW-DF2's also tested for a magnet, and the other methods have spin only where it found one. Free molecules and solids were relaxed in rev-vdW-DF2 too, in cells and meshes of their own, and each method has one cutoff for them and the slab. Atoms count as bonded within 1.22 times the sum of their covalent radii plus 0.1 Å, and hollows of different stacking aren't told apart. Wavenumbers are with the slab held still, so by the reduced mass the stretch of a bond to one of its atoms is too low, by up to about half where that atom is much the lighter.", "search": "The learned potential PET-MAD relaxed 112 starts, which were made by docking it at random sites. It then tried 96 changes to the lowest. Another learned potential relaxed 144 more starts. DFT relaxed 4 of the proposed structures.", "known_errors": ["Against 9 binding energies of H, O and small molecules on Ru, Rh and Ir, derived from measurements, the mean absolute error was 0.33 eV (29% of the mean size) in rev-vdW-DF2, 0.49 (43%) in r²SCAN+rVV10, 0.33 (29%) in optB88-vdW and 0.29 (25%) in RPBE. In rev-vdW-DF2, all of them were too strong. RPBE's error is mostly that of NH₃ and two alkanes, which it binds too weakly or not at all. In rev-vdW-DF2, 7 differences between them of over 0.2 eV (0.61 on average) were 25% off, and 100% had the right sign. So rev-vdW-DF2 missed our pass mark (0.2 eV and 25%, with differences under 50% off and 85% right in sign). Trends between faces are barely tested. No measured case had a halogen, a precursor or a large ligand, or was on Mo or a compound.", "In all 26 whole reactions that were checked against tabulated enthalpies (of metal halides, carbonyls and RuO₄), all four methods put the way from the gaseous precursor to the film too far uphill, by a mean 1.6 to 1.9 eV a molecule (47% to 57% of the mean size). Their spread doesn't show this error, and how it's shared among the steps is unknown.", "A random 75 early fragments were searched again, about three times as hard and from another seed. In rev-vdW-DF2 that found a state over 0.1 eV lower (3% of a mean formation energy) in 6 of them, by at most 0.8 eV. The larger ones among them had had about 50 to 65 starts on PET-MAD, where later ones have 112."], "first_starts_that_became_something_else_on_PET-MAD": {"Mo((CH3)3CN)(NH2)* + (CH3)3CNH*": 1}, "formation_energy_eV": {"reaction": "Mo(solid) + 8 CH4(g) + 3 NH3(g) → Mo((CH3)3CNH)((CH3)3CN)(NH2)* + 10 H2(g)", "rev-vdW-DF2": 2.18, "r²SCAN+rVV10": 2.56, "optB88-vdW": 1.89, "RPBE": 6.7, "range": "4.81 eV, 144% of their mean size (0.67 eV without RPBE)", "signs": "agree"}, "in_rev-vdW-DF2": {"bonded": "Mo to 4 Mo; N to 1 Mo (×3)", "bonds_to_the_slab_Å": {"Mo1–Mo(s)": [2.6, 2.71, 2.84, 2.94], "N15–Mo(s)": [2.19], "N30–Mo(s)": [2.1], "N31–Mo(s)": [2.18]}, "own_bonds_Å": {"C2–C6": 1.53, "C6–C7": 1.53, "C6–C11": 1.54, "Mo1–N15": 2.15, "C6–N15": 1.5, "C17–C21": 1.54, "C21–C22": 1.54, "C21–C26": 1.54, "Mo1–N30": 1.89, "C21–N30": 1.47, "Mo1–N31": 2.13}, "bader_charge_e": -0.75, "bader_charges_e": {"Mo1": 1.06, "C2": 0.01, "C6": 0.34, "C7": 0.0, "C11": 0.02, "N15": -1.1, "C17": 0.01, "C21": 0.38, "C22": -0.04, "C26": 0.02, "N30": -1.12, "N31": -1.17}, "work_function_eV": {"clean": 4.16, "with_it": 3.31}, "d_band_centre_of_the_bonded_atoms_when_clean_eV": -0.31, "largest_move_of_a_slab_atom_Å": 0.15, "wavenumbers_cm-1": "59 69 73 88 90 114 123 141 175 180 204 210 220 233 242 253 257 274 291 312 329 339 364 370 375 397 399 455 489 498 516 524 563 602 638 715 727 754 778 806 873 878 896 897 909 931 933 981 990 995 1009 1013 1148 1156 1167 1184 1195 1198 1276 1299 1331 1333 1345 1355 1360 1404 1409 1416 1419 1424 1431 1433 1437 1442 1448 1450 1496 1503 2714 2776 2877 2908 2934 2936 2950 2962 2976 2979 2995 2996 2999 3003 3005 3015 3026 3048 3246 3302 3420", "poses_and_their_eV_above_it_on_the_structures_mesh": [["Mo to 4 Mo; N to 1 Mo (×3)", 0.0], ["Mo to 4 Mo; N to 1 Mo (×3)", 0.14], ["Mo to 4 Mo; N to 1 Mo (×3)", 0.21], ["Mo to 4 Mo; N to 1 Mo (×3)", 0.25]], "structure_Å": "Mo1 0.00 0.00 1.61; C2 1.40 3.41 2.71; H3 1.86 3.93 3.57; H4 2.04 2.56 2.42; H5 1.37 4.16 1.89; C6 -0.02 2.96 3.04; C7 -0.94 4.19 3.14; H8 -0.56 4.90 3.88; H9 -1.96 3.90 3.42; H10 -0.98 4.70 2.16; C11 -0.03 2.22 4.39; H12 -1.04 1.84 4.62; H13 0.66 1.36 4.36; H14 0.28 2.88 5.21; N15 -0.56 2.04 1.99; H16 -1.58 2.15 2.02; C17 1.86 -1.39 4.06; H18 1.16 -0.64 4.45; H19 1.29 -2.25 3.69; H20 2.49 -1.72 4.91; C21 2.73 -0.80 2.93; C22 3.69 -1.90 2.46; H23 4.31 -2.28 3.28; H24 3.14 -2.76 2.04; H25 4.41 -1.44 1.73; C26 3.57 0.38 3.46; H27 4.14 0.83 2.62; H28 2.93 1.15 3.90; H29 4.28 0.03 4.22; N30 1.84 -0.33 1.86; N31 -2.09 -0.29 1.91; H32 -2.61 0.41 2.45; H33 -2.44 -1.22 2.19; Mo(s) -2.26 -0.15 -0.26; Mo(s) 1.99 -0.18 -0.23; Mo(s) -0.20 -2.19 -0.20; Mo(s) -0.13 1.91 -0.16"}, "doubts": ["Some of these results are doubtful; see the notes after them."], "notes_on_the_results": {"doubts": ["It had the program's warning on its electronic state: density in vacuum."]}, "run_times": ["a search for a fragment's poses with the learned potential PET-MAD (195 atoms): 1,765 s on 16 vCPUs (AMD EPYC).", "relaxations with a learned potential, and not DFT (195 atoms): 55 s on one shared H100.", "rev-vdW-DF2 relaxation of a slab, 5 runs (162 to 195 atoms): 446 to 3,261 s each on 16 vCPUs (AMD EPYC, Intel Xeon).", "rev-vdW-DF2 single point on a slab, with a search for lower electronic states, 3 runs (162 to 195 atoms): 73 to 958 s each on 16 vCPUs (AMD EPYC, Intel Xeon).", "r²SCAN+rVV10 single point on a slab, with a search for lower electronic states, 2 runs (162 to 195 atoms): 229 to 650 s each on 16 vCPUs (AMD EPYC, Intel Xeon).", "optB88-vdW single point on a slab, with a search for lower electronic states, 2 runs (162 to 195 atoms): 88 to 174 s each on 16 vCPUs (Intel Xeon).", "RPBE single point on a slab, with a search for lower electronic states, 2 runs (162 to 195 atoms): 68 to 94 s each on 16 vCPUs (AMD EPYC).", "rev-vdW-DF2 force constants of an adsorbate by finite differences in the DFT code, 6 runs (195 atoms): 1,870 to 6,418 s each on 16 vCPUs (AMD EPYC, Intel Xeon)."]}